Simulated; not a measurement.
{"formula": "Y12Co6Ge", "space_group": "Im-3", "property": "electric field gradients and quadrupole couplings", "method": {"name": "r²SCAN", "program": "dft", "known_error": "In our tests on 74 crystals, none a known magnet or with a U, 83 quadrupole couplings lay typically 10% from the measured ones, but small ones can be far off, and in four salts with nearly degenerate d orbitals Fe's Mössbauer splittings were mostly 1.6 to 3 times too large."}, "notes": ["The gradients are for atoms at rest. Vzz is the tensor's principal value of largest size. A coupling is the size of eQVzz/h, for the isotope's tabulated quadrupole moment Q (Stone, IAEA, INDC(NDS)-0833, 2021).", "The gradients are those of the magnetic state, whose order, uneven filling of the orbitals or slight distortion can give a site a gradient or an asymmetry that the structure's symmetry forbids. Where it makes a site's atoms differ, the largest is given. An NQR line leaves out the hyperfine field of that order, which would split it.", "The remaining notes are on the crystal's structure and ground state.", "r²SCAN puts the magnetic metals Cr, Fe and Co too low in energy beside many of their compounds, so one that has been made can seem unstable, most of all where that element is among its competing phases.", "r²SCAN can give a metal moments that are too large, or that the real one lacks, and can choose the wrong order."], "caution": "Some of these results are doubtful; see the notes after them.", "structure": {"cell": {"a": 9.659}, "sites": [["Y", "24g", 0, 0.1928, 0.3], ["Co", "12e", 0.1115, 0, 0.5], ["Ge", "2a", 0, 0, 0]], "relaxed_in": "r²SCAN", "starting_structure": "a calculated one from the Alexandria database"}, "values": {"sites": {"Y": {"Vzz_1e21_V_per_m2": -5.1, "asymmetry": 0.16}, "Co": {"Vzz_1e21_V_per_m2": 6.21, "asymmetry": 0.8, "Vzz_axis": "along ⟨100⟩ (towards a neighbouring Co)", "isotope": "59Co", "quadrupole_coupling_size_MHz": 63.0, "highest_NQR_line_MHz": 12.6}, "Ge": {"Vzz_1e21_V_per_m2": 0.0}}}, "ground_state": {"method": "r²SCAN", "program": "dft", "energy_above_hull_meV_per_atom": 42, "magnetic_order": "ferrimagnetic"}, "notes_on_the_results": {"notes": ["By Löwdin's projections, Co's d orbitals hold 7.95 electrons, and dxy + dx²−y² − (dxz + dyz)/2 − dz² is +0.17, with z along the axis of Vzz. These counts move charge from anions to cations, so they compare only between sites with like neighbours, and to about 0.03 electron. A positive imbalance makes Vzz more positive, but uneven p orbitals, which aren't counted, often outweigh it.", "At Y, a coarser mesh of k-points may change the gradient by up to a quarter, or by 0.04 × 10²¹ V/m² where it is small."]}, "run_times": {"this_property": ["r²SCAN single point with electric field gradients, 2 runs (19 atoms, spin-polarised): 61 s (6×6×6 k-mesh) and 1.8 min (8×8×8 k-mesh) on 16 vCPUs.", "r²SCAN single point (19 atoms, 6×6×6 k-mesh, spin-polarised): 64 s on 16 vCPUs (AMD EPYC).", "Together these used 62 vCPU-minutes."]}}